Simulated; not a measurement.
{"formula": "Fe2As", "space_group": "P4/nmm", "property": "relaxed structure and ground state", "method": {"name": "LAK", "program": "VASP 6.6.1", "in_general": "The crystal is relaxed with density functional theory in VASP, a plane-wave PAW code, using LAK, a meta-GGA functional, with spin. DFT starts from a learned potential's guess (PET-MAD or PET-OMat) where that lies near the starting structure, and from the starting structure too where the guess goes far. A few collinear magnetic orders are tried wherever a moment survives, and the relaxation keeps the starting symmetry unless such an order lowers it. All this is at 0 K, for perfectly ordered crystals, without zero-point energy, spin–orbit coupling, a Hubbard U or long-range dispersion forces. VASP gives the energies, forces and stresses, and our own optimiser moves the atoms and the cell, with the stress corrected for the finite cutoff."}, "values": {"volume_Å3_per_atom": 14.91, "density_g_per_cm3": 6.93, "formation_energy_eV_per_atom": 0.053, "band_gap_eV": 0.0, "magnetic_order": "antiferromagnetic", "net_spin_moment_μB_per_formula_unit": 0.0, "largest_atomic_spin_moment_μB": 3.12}, "structure": {"origin_choice": 2, "cell": {"a": 3.89, "c": 5.911}, "sites": [["Fe", "2a", 0.75, 0.25, 0], ["Fe", "2c", 0.25, 0.25, 0.2779], ["As", "2c", 0.25, 0.25, 0.7171]], "relaxed_in": "LAK", "starting_structure": "a measured one from the Crystallography Open Database", "before_relaxation": {"space_group": "P4/nmm", "origin_choice": 2, "cell": {"a": 3.627, "c": 5.973}, "sites": [["Fe", "2a", 0.75, 0.25, 0], ["Fe", "2c", 0.25, 0.25, 0.33], ["As", "2c", 0.25, 0.25, 0.735]]}}, "measured": ["Measured at an unlisted temperature: a = 3.627 Å and c = 5.973 Å (Arkiv foer Kemi, Mineralogi och Geologi, B 12, 1, 1935; COD 1011298). Cells that old were often given in kX units, and so may be 0.2% too short. The relaxed volume is 13.8% larger. In the measured cell, the relaxed fractional coordinates put the farthest atom 0.31 Å from its measured place. One Fe atom's 4 nearest Fe in the measured crystal lie at a mean of 2.68 Å, and in the relaxed one the same atoms lie at a mean of 2.55 Å. Either the calculation or the measurement may be at fault, since published coordinates are often much less sure than the cell."], "notes_on_the_results": {"notes": ["Relaxed Fe₂As: space group P4/nmm, 6 atoms in the primitive cell, 14.91 Å³ per atom, 6.93 g/cm³", "Neighbours: Fe1 has 8 Fe (4 at 2.55 and 4 at 2.75 Å) and 4 As at 2.56 Å [FeAs₄ tetrahedron, angles 99 to 115°]. Fe2 has 4 Fe at 2.55 Å and 5 As (1 at 2.60 and 4 at 2.75 Å) [1 more As at 3.31 Å]. As has 9 Fe (4 at 2.56, 1 at 2.60 and 4 at 2.75 Å).", "DFT ends in this structure both from the starting structure and from a learned potential's guess.", "Formation energy: 0.053 eV per atom, from ferromagnetic bcc Fe (space group Im-3m) and grey As (space group R-3m).", "Magnetism: antiferromagnetic, with no net moment. Spins are parallel out to 2.75 Å, and opposed in all of the Fe2–Fe2 pairs at 3.80 Å and in none of the Fe1–Fe1 pairs at 3.89 Å. The spins form (001) layers 1.6 to 2.6 Å apart, three up and three down. The moments within atomic spheres, whose radii are about 0.4 of each atom's shortest bond and so grow with it, are Fe1 ±2.92, Fe2 ±3.12, As ±0.08 μB.", "This is the lowest state found from 16 collinear starts. On the structure relaxed from parallel spins, rougher runs with fewer k-points give the states these energies in meV per Fe, by the share of pairs that are opposed: this order (none of Fe1–Fe2 at 2.57 Å, none of Fe1–Fe1 at 2.74 Å and all of Fe2–Fe2 at 3.77 Å), −7.4; parallel, 0; 1/4 of Fe1–Fe2 at 2.57 Å, 1/4 of Fe1–Fe1 at 2.74 Å and half of Fe2–Fe2 at 3.77 Å, +58; all of Fe1–Fe2 at 2.57 Å, none of Fe1–Fe1 at 2.74 Å and all of Fe2–Fe2 at 3.77 Å, +350. With each relaxed and with the full k-points, this state lies 6.6 meV per Fe below parallel spins. The list leaves out further states, from +80 up.", "Band gap (LAK): none, so it is a metal. The density of states at the Fermi level, averaged over about 0.1 eV, is 0.50 per eV per atom."]}, "run_times": {"this_calculation": ["VASP, LAK single point, 29 runs: from 73 s (6 atoms, 75 k-points, spin-polarised, light settings) to 28 min (6 atoms, 294 k-points, spin-polarised, light settings) on 4 vCPUs, summing to 4.8 h.", "VASP, LAK single point, 16 runs (spin-polarised): from 8.2 min (12 atoms, 144 k-points, light settings) to 46 min (24 atoms, 90 k-points, light settings) on 16 vCPUs, summing to 4.0 h.", "The learned potential PET-OMat, finite-difference Hessian to precondition DFT's relaxation, 21 runs: from 8 s to 14 s (both of those: 6 atoms) on 4 vCPUs, summing to 3.4 min.", "VASP, LAK relaxation, 18 runs (spin-polarised): from 12 min (6 atoms, 500 k-points, 4 steps) to 3.8 h (12 atoms, 108 k-points, 21 steps) on 16 vCPUs, summing to 21 h.", "VASP, LAK relaxation (6 atoms, 100 k-points, spin-polarised, 8 steps): 31 min on 4 vCPUs (AMD EPYC).", "VASP, LAK relaxation, 2 runs (24 atoms, 54 k-points, spin-polarised): 2.1 h (11 steps) and 3.1 h (14 steps) on 32 vCPUs.", "VASP, LAK single point with band energies (12 atoms, 256 k-points, bands at 85 k-points, spin-polarised): 23 min on 16 vCPUs (AMD EPYC).", "Together these used 598 vCPU-hours."]}}